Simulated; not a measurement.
{"series": "decomposition of an adsorbed fragment, as the site changes (reaction: SiH₂* → SiH* + H*; crystal: Si; face: (001)-2×1; cover of the other sites: none; site's atoms: Si and Ge)", "what_changes": "the site", "about": "These values are gathered from the members' own records, and the series may have further members that aren't given here. A pair of members is compared in the methods that have both. The methods disagree on it if two put it in opposite orders, each by more than any stated margin, and it's otherwise too close to tell if one is within that margin. Signs are counted likewise. A percentage is null where the mean size is within the margin. Agreement between methods doesn't show that they're right.", "quantities": [{"quantity": "the barrier from the lowest earlier minimum on the surface to the saddle, in eV", "methods_and_checks": ["Plane-wave PAW DFT on slabs in the DFT code, with no zero-point terms. A learned potential proposed the structures, r²SCAN+rVV10 converged them, and any other method is a single point on those. This sort of step missed our check against measurements. Against a barrier that we estimated from the measured lifetime of SiH₃ on Si(001) and an assumed prefactor, with zero-point terms added and the lowest of our mechanisms, r²SCAN+rVV10 was 0.34 eV too low (36% of its size). On the same structures the error was 0.34 eV (37%) in HSE06-D3(BJ), 0.53 eV (56%) in rev-vdW-DF2, 0.40 eV (43%) in RPBE. RPBE has no dispersion term, so can put a state that dispersion binds, as it does a large adsorbed molecule, far too high. The methods' agreement is therefore also counted without it."], "members": [{"member": "bridging neighbouring atoms of two dimers in one row (Si and Ge)", "note": "Its own record lists a doubt.", "r²SCAN+rVV10": 1.0, "HSE06-D3(BJ)": 1.02, "rev-vdW-DF2": 0.69, "RPBE": 0.74}, {"member": "bridging the two atoms of one dimer (Si and Ge)", "note": "Its own record lists a doubt.", "r²SCAN+rVV10": 1.06, "HSE06-D3(BJ)": 1.16, "rev-vdW-DF2": 0.93, "RPBE": 0.96}], "agreement": {"margin": 0.03, "all methods but RPBE": {"on_each_member's_sign": {"agree": 2, "disagree": 0}, "on_each_pair's_order": {"agree": 1, "disagree": 0}}, "all methods": {"on_each_member's_sign": {"agree": 2, "disagree": 0}, "on_each_pair's_order": {"agree": 1, "disagree": 0}}, "HSE06-D3(BJ) against r²SCAN+rVV10": {"on_each_member's_sign": {"agree": 2, "disagree": 0}, "on_each_pair's_order": {"agree": 1, "disagree": 0}, "mean_difference": 0.06, "mean_absolute_difference_as_percent_of_the_mean_size": 5.8, "mean_absolute_difference_in_changes_between_members_as_percent_of_their_mean_size": 133.3}, "rev-vdW-DF2 against r²SCAN+rVV10": {"on_each_member's_sign": {"agree": 2, "disagree": 0}, "on_each_pair's_order": {"agree": 1, "disagree": 0}, "mean_difference": -0.22, "mean_absolute_difference_as_percent_of_the_mean_size": 21.4, "mean_absolute_difference_in_changes_between_members_as_percent_of_their_mean_size": 300.0}, "RPBE against r²SCAN+rVV10": {"on_each_member's_sign": {"agree": 2, "disagree": 0}, "on_each_pair's_order": {"agree": 1, "disagree": 0}, "mean_difference": -0.18, "mean_absolute_difference_as_percent_of_the_mean_size": 17.5, "mean_absolute_difference_in_changes_between_members_as_percent_of_their_mean_size": 266.7}}}, {"quantity": "the largest rise on the whole way from the reactants to the products, any desorption included, in eV", "methods_and_checks": ["Plane-wave PAW DFT on slabs in the DFT code, with no zero-point terms. A learned potential proposed the structures, r²SCAN+rVV10 converged them, and any other method is a single point on those. This sort of step missed our check against measurements. Against a barrier that we estimated from the measured lifetime of SiH₃ on Si(001) and an assumed prefactor, with zero-point terms added and the lowest of our mechanisms, r²SCAN+rVV10 was 0.34 eV too low (36% of its size). On the same structures the error was 0.34 eV (37%) in HSE06-D3(BJ), 0.53 eV (56%) in rev-vdW-DF2, 0.40 eV (43%) in RPBE. RPBE has no dispersion term, so can put a state that dispersion binds, as it does a large adsorbed molecule, far too high. The methods' agreement is therefore also counted without it."], "members": [{"member": "bridging neighbouring atoms of two dimers in one row (Si and Ge)", "note": "Its own record lists a doubt.", "r²SCAN+rVV10": 1.0, "HSE06-D3(BJ)": 1.02, "rev-vdW-DF2": 0.69, "RPBE": 0.74}, {"member": "bridging the two atoms of one dimer (Si and Ge)", "note": "Its own record lists a doubt.", "r²SCAN+rVV10": 1.06, "HSE06-D3(BJ)": 1.16, "rev-vdW-DF2": 0.93, "RPBE": 0.96}], "agreement": {"margin": 0.03, "all methods but RPBE": {"on_each_member's_sign": {"agree": 2, "disagree": 0}, "on_each_pair's_order": {"agree": 1, "disagree": 0}}, "all methods": {"on_each_member's_sign": {"agree": 2, "disagree": 0}, "on_each_pair's_order": {"agree": 1, "disagree": 0}}, "HSE06-D3(BJ) against r²SCAN+rVV10": {"on_each_member's_sign": {"agree": 2, "disagree": 0}, "on_each_pair's_order": {"agree": 1, "disagree": 0}, "mean_difference": 0.06, "mean_absolute_difference_as_percent_of_the_mean_size": 5.8, "mean_absolute_difference_in_changes_between_members_as_percent_of_their_mean_size": 133.3}, "rev-vdW-DF2 against r²SCAN+rVV10": {"on_each_member's_sign": {"agree": 2, "disagree": 0}, "on_each_pair's_order": {"agree": 1, "disagree": 0}, "mean_difference": -0.22, "mean_absolute_difference_as_percent_of_the_mean_size": 21.4, "mean_absolute_difference_in_changes_between_members_as_percent_of_their_mean_size": 300.0}, "RPBE against r²SCAN+rVV10": {"on_each_member's_sign": {"agree": 2, "disagree": 0}, "on_each_pair's_order": {"agree": 1, "disagree": 0}, "mean_difference": -0.18, "mean_absolute_difference_as_percent_of_the_mean_size": 17.5, "mean_absolute_difference_in_changes_between_members_as_percent_of_their_mean_size": 266.7}}}, {"quantity": "the reaction energy, in eV", "methods_and_checks": ["Plane-wave PAW DFT on slabs in the DFT code, with no zero-point terms. A learned potential proposed the structures, r²SCAN+rVV10 converged them, and any other method is a single point on those. This sort of step missed our check against measurements. Against a barrier that we estimated from the measured lifetime of SiH₃ on Si(001) and an assumed prefactor, with zero-point terms added and the lowest of our mechanisms, r²SCAN+rVV10 was 0.34 eV too low (36% of its size). On the same structures the error was 0.34 eV (37%) in HSE06-D3(BJ), 0.53 eV (56%) in rev-vdW-DF2, 0.40 eV (43%) in RPBE. RPBE has no dispersion term, so can put a state that dispersion binds, as it does a large adsorbed molecule, far too high. The methods' agreement is therefore also counted without it."], "members": [{"member": "bridging neighbouring atoms of two dimers in one row (Si and Ge)", "note": "Its own record lists a doubt.", "r²SCAN+rVV10": -0.45, "HSE06-D3(BJ)": -0.44, "rev-vdW-DF2": -0.63, "RPBE": -0.54}, {"member": "bridging the two atoms of one dimer (Si and Ge)", "note": "Its own record lists a doubt.", "r²SCAN+rVV10": 0.02, "HSE06-D3(BJ)": 0.08, "rev-vdW-DF2": 0.1, "RPBE": 0.14}], "agreement": {"margin": 0.03, "all methods but RPBE": {"on_each_member's_sign": {"agree": 1, "disagree": 0, "too_close_to_tell": 1}, "on_each_pair's_order": {"agree": 1, "disagree": 0}}, "all methods": {"on_each_member's_sign": {"agree": 1, "disagree": 0, "too_close_to_tell": 1}, "on_each_pair's_order": {"agree": 1, "disagree": 0}}, "HSE06-D3(BJ) against r²SCAN+rVV10": {"on_each_member's_sign": {"agree": 1, "disagree": 0, "too_close_to_tell": 1}, "on_each_pair's_order": {"agree": 1, "disagree": 0}, "mean_difference": 0.035, "mean_absolute_difference_as_percent_of_the_mean_size": 14.9, "mean_absolute_difference_in_changes_between_members_as_percent_of_their_mean_size": 10.6}, "rev-vdW-DF2 against r²SCAN+rVV10": {"on_each_member's_sign": {"agree": 1, "disagree": 0, "too_close_to_tell": 1}, "on_each_pair's_order": {"agree": 1, "disagree": 0}, "mean_difference": -0.05, "mean_absolute_difference_as_percent_of_the_mean_size": 55.3, "mean_absolute_difference_in_changes_between_members_as_percent_of_their_mean_size": 55.3}, "RPBE against r²SCAN+rVV10": {"on_each_member's_sign": {"agree": 1, "disagree": 0, "too_close_to_tell": 1}, "on_each_pair's_order": {"agree": 1, "disagree": 0}, "mean_difference": 0.015, "mean_absolute_difference_as_percent_of_the_mean_size": 44.7, "mean_absolute_difference_in_changes_between_members_as_percent_of_their_mean_size": 44.7}}}]}